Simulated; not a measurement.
{"formula": "CaZnIn", "space_group": "Pnma", "property": "relaxed structure and formation energy", "method": {"name": "r²SCAN", "program": "dft", "known_error": "On alloys and other crystals with few anions or none in our tests, it missed measured formation enthalpies by 0.05 eV per atom and volumes by 1.5% on average. Its competing phases and elements may have used any of our builds. Put on one zero, their energies agreed within 0.13 meV per atom in nine of ten, but about one magnetic run in fifty ended in another state."}, "notes": ["A learned potential took the relaxation's first steps, and DFT finished it. No distortion of lower symmetry was looked for, except any that an order of spins or orbitals brings, so the crystal may be unstable against one.", "The hull is built from a list of measured and predicted phases of these elements, in the same method. Most of those were relaxed by a learned potential and then loosely by DFT, which in a few left the potential's cell as it was.", "The states at the Fermi level are averaged over about 0.1 eV.", "The formation energy is relative to fcc Ca, hcp Zn and tetragonal In.", "Our list of phases has no other structure of this formula, so none was compared."], "values": {"formation_energy_eV_per_atom": -0.47, "energy_above_hull_meV_per_atom": 0, "cohesive_energy_eV_per_atom": 2.45, "band_gap_eV": 0.0, "states_at_fermi_level_per_eV_per_atom": 0.36, "unenhanced_sommerfeld_coefficient_mJ_per_K2_per_mol_of_atoms": 0.85, "density_g_per_cm3": 5.16, "volume_Å3_per_atom": 23.64, "magnetic_order": "none", "dimensions_of_bonding": 3, "is_polar": false, "nearest_neighbours_Å": {"Zn–In": 2.72, "Ca–Zn": 3.22}, "neighbours": {"Ca": "6 Zn at 3.22 to 3.45 Å, 6 In at 3.25 to 3.39 Å and 2 Ca at 3.78 Å", "Zn": "4 In (2 at 2.72, 1 at 2.77 and 1 at 2.99 Å) and 6 Ca at 3.22 to 3.45 Å", "In": "4 Zn (2 at 2.72, 1 at 2.77 and 1 at 2.99 Å) and 6 Ca at 3.25 to 3.39 Å"}, "shortest_distances_of_other_pairs_Å": {"In–In": 3.99}, "lowest_mixture_of_other_formulas": [{"formula": "CaIn", "space_group": "I4/mmm", "share_of_atoms": 0.4, "formation_energy_eV_per_atom": -0.586, "structure_is_from": "the Materials Project"}, {"formula": "CaZn5", "space_group": "P6/mmm", "share_of_atoms": 0.4, "formation_energy_eV_per_atom": -0.263, "structure_is_from": "the Materials Project"}, {"formula": "CaIn2", "space_group": "P6_3/mmc", "share_of_atoms": 0.2, "formation_energy_eV_per_atom": -0.594, "structure_is_from": "the Materials Project"}], "energy_above_that_mixture_meV_per_atom": -12}, "structure": {"cell": {"a": 7.453, "b": 4.677, "c": 8.14}, "sites": [["Ca", "4c", 0.0042, 0.25, 0.21], ["Zn", "4c", 0.2963, 0.25, 0.912], ["In", "4c", 0.1968, 0.25, 0.5836]], "relaxed_in": "r²SCAN", "before_relaxation": {"source": "a calculated one from the Open Quantum Materials Database", "space_group": "Pnma", "cell": {"a": 7.451, "b": 4.722, "c": 8.211}, "sites": [["Ca", "4c", 0.0044, 0.25, 0.2097], ["Zn", "4c", 0.2946, 0.25, 0.9117], ["In", "4c", 0.1971, 0.25, 0.5837]]}}, "notes_on_the_results": {"notes": ["The relaxed crystal is itself among the listed phases, one from OQMD.", "No lower state came from starting with parallel or opposed spins."]}, "run_times": {"relaxation_and_ground_state": ["The learned potential PET-MAD, first guess at the structure, which DFT may not use (12 atoms): 10 s on 4 vCPUs (AMD EPYC).", "r²SCAN single point, 7 runs (12 atoms): from 12 s (45 k-points, spin-polarised) to 35 s (128 k-points, spin-polarised, light settings) on 4 vCPUs (AMD EPYC), summing to 2.9 min.", "r²SCAN single point, 4 runs: from 8 s (12 atoms, 320 k-points) to 19 s (24 atoms, 64 k-points, spin-polarised, light settings) on 16 vCPUs (AMD EPYC), summing to 55 s.", "r²SCAN relaxation, 2 runs (12 atoms): 13 s (320 k-points, 4 steps) and 14 s (144 k-points, 5 steps) on 16 vCPUs (AMD EPYC).", "r²SCAN single point with band energies (12 atoms, 168 k-points, bands at 160 k-points): 13 s on 16 vCPUs (AMD EPYC).", "Together these used 38 vCPU-minutes."]}}